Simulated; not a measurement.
{"formula": "Tl3Mn2Br2Cl5", "space_group": "I4/mmm", "property": "magnetic ground state among collinear orders", "method": {"name": "r²SCAN+U+rVV10 (U = 1.7 eV on Mn)", "program": "dft", "known_error": "On oxides and halides with a U in our tests, it told rightly whether a magnet has a net moment or is an antiferromagnet in 158 of 184, missed measured ordered moments by 0.3 μB on average, and gave an order to 10 of 11 that really have none. Its competing phases and elements may have used any of our builds. Put on one zero, their energies agreed within 0.13 meV per atom in nine of ten, but about one magnetic run in fifty ended in another state."}, "notes": ["The moments are spins alone, and a site's is that within a sphere whose radius is about 0.4 of its atom's shortest bond.", "The values with spin–orbit coupling rest on a further run, with no atom moved and the spins started along c. All the others leave it out.", "In our tests on five chlorides and bromides, the gap in r²SCAN with a U was up to 1.5 eV too narrow.", "With spin–orbit coupling a gap in r²SCAN+U+rVV10 is usually too narrow, so it needn't be nearer the real one than the gap without."], "caution": "Some of these results are doubtful; see the notes after them.", "structure": {"cell": {"a": 4.978, "c": 26.379}, "sites": [["Tl", "2a", 0, 0, 0], ["Tl", "4e", 0, 0, 0.1792], ["Mn", "4e", 0, 0, 0.4039], ["Br", "4e", 0, 0, 0.3031], ["Cl", "2b", 0, 0, 0.5], ["Cl", "8g", 0, 0.5, 0.0926]], "relaxed_in": "r²SCAN+U+rVV10 (U = 1.7 eV on Mn)", "starting_structure": "a calculated one from the Alexandria database"}, "values": {"magnetic_order": "antiferromagnetic", "kind_of_order_is_decided_in_this_method": true, "net_moment_μB_per_formula_unit": 0.0, "site_moments_μB": {"Mn": [4.42, -4.42]}, "with_spin_orbit": {"sizes_of_spin_moments_μB": {"Mn": 4.42}}, "without_it_on_the_same_k_points": {"sizes_of_spin_moments_μB": {"Mn": 4.42}}, "list_of_orders": [{"order": "the ground state's order (spins opposed in all of the Mn–Mn pairs at 4.99 Å, all at 5.09 Å and half at 8.84 Å)", "energy_meV_per_magnetic_atom": -39}, {"order": "spins opposed in all of the Mn–Mn pairs at 4.99 Å, none at 5.09 Å and half at 8.84 Å", "energy_meV_per_magnetic_atom": -33}, {"order": "spins opposed in half of the Mn–Mn pairs at 4.99 Å, all at 5.09 Å and half at 8.84 Å", "energy_meV_per_magnetic_atom": -26}, {"order": "spins opposed in half of the Mn–Mn pairs at 4.99 Å, none at 5.09 Å and half at 8.84 Å", "energy_meV_per_magnetic_atom": -18.3}, {"order": "parallel spins", "energy_meV_per_magnetic_atom": 0}]}, "ground_state": {"method": "r²SCAN+U+rVV10", "program": "dft", "energy_above_hull_meV_per_atom": 9}, "notes_on_the_results": {"notes": ["By their coarse meshes of k-points, the list's energies can be several meV off.", "Spins are opposed in all of the Mn–Mn pairs at 4.98 Å and in all at 5.07 Å. The pairs that Cl bridges at over 140° are Mn–Cl–Mn at 4.98 Å (176°) and 5.07 Å (180°), all opposed.", "This is the lowest state found from eight collinear starts. The list's distances and energies, per Mn, are from rougher runs with fewer k-points, on the structure relaxed from parallel spins. With the two compared states relaxed and with the full k-points, this state lies 40 meV per Mn below parallel spins. The list leaves out further states, from −9.2 up."]}}